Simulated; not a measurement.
{"formula": "La2AgAu3", "space_group": "Fmmm", "property": "relaxed structure and formation energy", "method": {"name": "r²SCAN", "program": "our DFT code", "known_error": "On alloys and other crystals with few anions or none in our tests, it missed measured formation enthalpies by 0.05 eV per atom and volumes by 1.5% on average. Its competing phases and elements may have used any of our builds. Put on one zero, their energies agreed within 0.13 meV per atom in nine of ten, but about one magnetic run in fifty ended in another state."}, "notes": ["A learned potential took the relaxation's first steps, and DFT finished it. No distortion of lower symmetry was looked for, except any that an order of spins or orbitals brings, so the crystal may be unstable against one.", "The values with spin–orbit coupling rest on a further run, with no atom moved. All the others leave it out. In our tests on six compounds, our DFT code and VASP differed by 0.01 eV per atom on average in the coupling's effect on the formation energy.", "The hull is built from a list of measured and predicted phases of these elements, in the same method. Most of those were relaxed by a learned potential and then loosely by DFT, which in a few left the potential's cell as it was.", "In our tests the cohesive energies of 22 transition metals missed by 0.4 eV per atom on average, and a compound carries its elements' errors in proportion.", "The states at the Fermi level are averaged over about 0.1 eV.", "A label such as La1 counts that element's sites, in the structure's order.", "The formation energy is relative to double hcp La, fcc Ag and fcc Au.", "Our list of phases has no other structure of this formula, so none was compared."], "values": {"formation_energy_eV_per_atom": -0.753, "energy_above_hull_meV_per_atom": 8, "cohesive_energy_eV_per_atom": 4.25, "band_gap_eV": 0.0, "states_at_fermi_level_per_eV_per_atom": 0.74, "unenhanced_sommerfeld_coefficient_mJ_per_K2_per_mol_of_atoms": 1.74, "density_g_per_cm3": 11.1, "volume_Å3_per_atom": 24.35, "magnetic_order": "none", "formation_energy_with_spin_orbit_eV_per_atom": -0.768, "band_gap_with_spin_orbit_eV": 0.0, "states_at_fermi_level_with_spin_orbit_per_eV_per_atom": 0.67, "dimensions_of_bonding": 3, "is_polar": false, "nearest_neighbours_Å": {"Ag–Au": 2.72, "La–Au": 3.31}, "neighbours": {"La1": "8 Au at 3.31 Å, 4 Ag at 3.32 Å and 2 La at 3.72 Å", "La2": "10 Au (4 at 3.31 and 6 at 3.33 Å), 2 Ag at 3.33 Å and 2 La at 3.70 and 3.75 Å", "Ag": "3 Au (2 at 2.72 and 1 at 2.73 Å) and 6 La (4 at 3.32 and 2 at 3.33 Å)", "Au1": "1 Ag at 2.73 Å, 2 Au at 2.77 Å and 6 La (4 at 3.31 and 2 at 3.33 Å)", "Au2": "1 Ag at 2.72 Å, 2 Au at 2.77 Å and 6 La (4 at 3.31 and 2 at 3.33 Å)"}, "lowest_mixture_of_other_formulas": [{"formula": "La3AgAu5", "space_group": "Cmcm", "share_of_atoms": 0.75, "formation_energy_eV_per_atom": -0.803, "structure_is_by_analogy": true}, {"formula": "LaAgAu", "space_group": "P-62m", "share_of_atoms": 0.25, "formation_energy_eV_per_atom": -0.636, "structure_is_from": "our own calculations"}], "energy_above_that_mixture_meV_per_atom": 8}, "structure": {"cell": {"a": 7.447, "b": 9.51, "c": 16.504}, "sites": [["La", "8f", 0.25, 0.25, 0.25], ["La", "8g", 0.2482, 0, 0], ["Ag", "8i", 0, 0, 0.3333], ["Au", "8i", 0, 0, 0.1681], ["Au", "16m", 0, 0.2476, 0.4161]], "relaxed_in": "r²SCAN", "before_relaxation": {"source": "a calculated one from the Open Quantum Materials Database", "space_group": "Fmmm", "cell": {"a": 7.337, "b": 9.562, "c": 16.77}, "sites": [["La", "8f", 0.25, 0.25, 0.25], ["La", "8g", 0.2482, 0, 0], ["Ag", "8i", 0, 0, 0.3332], ["Au", "8i", 0, 0, 0.1688], ["Au", "16m", 0, 0.2481, 0.4166]]}}, "notes_on_the_results": {"notes": ["The relaxed crystal is itself among the listed phases, one from OQMD.", "No lower state came from starting with parallel or opposed spins."]}, "run_times": {"relaxation_and_ground_state": ["The learned potential PET-MAD, first guess at the structure, which DFT may not use (12 atoms): 13 s on 4 vCPUs (Intel Xeon).", "Our DFT code, r²SCAN single point, 7 runs (12 atoms): from 13 s (135 k-points, light settings) to 30 s (135 k-points, spin-polarised, light settings) on 4 vCPUs (AMD EPYC), summing to 2.6 min.", "Our DFT code, r²SCAN single point, 5 runs: from 12 s (12 atoms, 320 k-points) to 38 s (24 atoms, 64 k-points, spin-polarised, light settings) on 16 vCPUs (AMD EPYC), summing to 2.0 min.", "Our DFT code, r²SCAN relaxation, 2 runs (12 atoms, 5 steps): 13 s (144 k-points) and 23 s (320 k-points) on 16 vCPUs (AMD EPYC).", "Our DFT code, r²SCAN single point with band energies (12 atoms, 189 k-points, bands at 137 k-points): 21 s on 16 vCPUs (AMD EPYC).", "Our DFT code, r²SCAN single point with density of states (12 atoms, 63 k-points, 504-point k-mesh for the density of states): 12 s on 16 vCPUs (AMD EPYC).", "Our DFT code, r²SCAN+SOC single point with density of states (12 atoms, 63 k-points, 504-point k-mesh for the density of states): 47 s on 16 vCPUs (AMD EPYC).", "Together these used 75 vCPU-minutes."]}}